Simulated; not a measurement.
{"formula": "KTlSiSeS2", "space_group": "C2/m", "property": "orbital make-up of the electronic states", "method": {"name": "r²SCAN+rVV10, with Löwdin's projections of the states", "program": "our DFT code", "known_error": "In our tests on 61 crystals, our DFT code and VASP agreed within 0.05 eV on a centre and 1 point on a share nine times in ten, but another choice of orbitals often changes a share by 10 to 60% of itself, and typically moves a centre by 0.1 eV, or by 0.3 for an early metal's d and 0.7 for a metal's p."}, "notes": ["Our DFT code projects the states on free atoms' orbitals, made orthogonal by Löwdin's method, and our own script averages over energy, so counts and shares are approximate.", "A shell's centre is the mean energy of the middle 80% of its filled states, over all its element's atoms, and its marks are the means around their 10% and 90% points. Its count includes its share of the bonds, so a formally empty shell has one too.", "Energies are from the valence-band top, and states are counted down to −17 eV. A shell may have gaps between its marks, so its centre is a mean and needn't be a level. Weight in a distant band can pull a mark far out, and the centre too.", "The shares of the highest filled and the lowest empty state are means over any states that are degenerate with them. Those within 0.3 eV can differ, since a flatter band nearby can outweigh that state.", "The rest of the states lies in shells that aren't named, such as most elements' outer s, or in no orbital, as between the atoms. Most metals' empty p shells aren't projected on, so their neighbours' counts and shares take in part of that weight.", "These states are calculated without spin–orbit coupling, which would split Se 4p and Tl 6p.", "The remaining notes are on the crystal's structure and ground state.", "The gap in r²SCAN+rVV10 is typically 20 to 30% too narrow, by our tests."], "structure": {"cell": {"a": 12.746, "b": 6.669, "c": 9.316, "beta": 123.71}, "sites": [["K", "4i", 0.2135, 0, 0.8329], ["Tl", "4i", 0.4012, 0, 0.6057], ["Si", "4i", 0.1119, 0, 0.177], ["Se", "4i", 0.1022, 0, 0.4087], ["S", "4g", 0, 0.2431, 0], ["S", "4i", 0.2931, 0, 0.2275]], "relaxed_in": "r²SCAN+rVV10", "starting_structure": "a calculated one from the Open Quantum Materials Database"}, "values": {"filled_shells": {"K 3p": {"electrons_per_atom": 6.0, "centre_eV": -13.51, "lower_mark_eV": -13.6, "upper_mark_eV": -13.3}, "Tl 6s": {"electrons_per_atom": 1.9, "centre_eV": -4.04, "lower_mark_eV": -5.7, "upper_mark_eV": -0.6}, "Tl 6p": {"electrons_per_atom": 1.0, "centre_eV": null, "lower_mark_eV": null, "upper_mark_eV": -0.8}, "Si 3p": {"electrons_per_atom": 2.2, "centre_eV": null, "lower_mark_eV": null, "upper_mark_eV": -2.8}, "Se 4p": {"electrons_per_atom": 4.6, "centre_eV": -1.82, "lower_mark_eV": -4.9, "upper_mark_eV": -0.4}, "S 3p": {"electrons_per_atom": 4.7, "centre_eV": -2.64, "lower_mark_eV": -6.0, "upper_mark_eV": -1.0}}, "shares_within_0.3_eV_of_the_valence_band_top_percent": {"Se 4p": 60, "Tl 6s": 21, "S 3p": 10, "Tl 6p": 4, "Si 3p": 1, "the rest": 3}, "shares_within_0.3_eV_of_the_conduction_band_bottom_percent": {"Tl 6p": 36, "S 3p": 17, "Si 3p": 8, "Se 4p": 6, "Tl 6s": 1, "the rest": 34}, "shares_of_the_highest_filled_state_percent": {"Se 4p": 56, "Tl 6s": 25, "S 3p": 13, "Tl 6p": 2, "Si 3p": 1, "the rest": 3}, "shares_of_the_lowest_empty_state_percent": {"Tl 6p": 35, "S 3p": 15, "Se 4p": 9, "Si 3p": 7, "the rest": 34}}, "ground_state": {"method": "r²SCAN+rVV10", "program": "our DFT code", "energy_above_hull_meV_per_atom": 9, "magnetic_order": "none"}, "notes_on_the_results": {"notes": ["Part of Tl 6p lies far down, among the s bands, which pull its lower mark down to −12.9 eV, and can pull its centre too, which comes out at −3.71 eV, so neither is given as a value.", "Part of Si 3p lies far down, among the s bands, which pull its lower mark down to −13.2 eV, and can pull its centre too, which comes out at −6.74 eV, so neither is given as a value.", "The highest energy at which K 3p holds most of the states is −13.40 eV, and the next band begins 0.15 eV above that."]}, "run_times": {"this_property": ["Our DFT code, r²SCAN+rVV10 single point with density of states (12 atoms, 5×5×5 k-mesh, 10×10×10 k-mesh for the density of states): 63 s on 16 vCPUs (Intel Xeon)."]}}